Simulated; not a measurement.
{"formula": "Hg4Se3S", "space_group": "Pmn2_1", "property": "Seebeck coefficient against doping and temperature", "of": {"carriers": "electrons"}, "method": {"name": "Boltzmann equation at a constant relaxation time, on r²SCAN's bands with spin–orbit coupling and without rVV10", "program": "The DFT code and BoltzTraP2 26.3.1", "known_error": "In our tests on six undoped semimetals at 300 K, it had the wrong sign in four, and missed the measured coefficients by 9 to 177 μV/K. In later tests with the DFT code on ScAs and WSi₂, whose bands overlap by over 1 eV, it had the right signs, and missed their small coefficients by up to 7 μV/K. In our tests on 18 doped crystals with gaps under 1 eV in r²SCAN, it missed 76 measured coefficients by 24 μV/K in the median, and nine in ten by under 100. Our checks add no k-points between the lines that a note describes, so a value can occasionally be off by several times what they show, above all where many bands cross near an edge, as in a supercell. The valence and conduction bands come so close near the Fermi level that the interpolation may not follow them, which our checks wouldn't show. That can put the mean conductivities about 10% off, the first set's mean coefficients about 10% or 10 μV/K, whichever is more, and the other values perhaps further."}, "notes": ["The undoped values hang on the gap, and the coefficient above all on the assumption that electrons and holes have the same relaxation time.", "Each mass is that of one parabolic band with as many electrons and the same conductivity or Seebeck coefficient. Those are of the electrons alone, and count the undoped crystal's own among them.", "The values without an axis are for grains of all orientations side by side.", "While one sign of carrier conducts, the coefficient depends on how the relaxation time changes with energy, and not on its length. The second set of values has scattering in proportion to the density of states, which in doped crystals missed measurements by more, nearly always falling short, and sometimes had the wrong sign.", "Doping only moves the Fermi level in the static crystal's bands, which is crude at 10²¹ per cm³. Phonon drag and polarons are left out, and whether the crystal can be so doped or so heated isn't calculated."], "caution": "Some of these results are doubtful; see the notes after them.", "structure": {"cell": {"a": 8.591, "b": 7.447, "c": 7.035}, "sites": [["Hg", "2a", 0, 0.1547, 0], ["Hg", "2a", 0, 0.8276, 0.4856], ["Hg", "4b", 0.244, 0.671, 0.0025], ["Se", "2a", 0, 0.1619, 0.6215], ["Se", "4b", 0.2486, 0.333, 0.1232], ["S", "2a", 0, 0.8319, 0.1219]], "relaxed_in": "r²SCAN+rVV10", "starting_structure": "a calculated one from the Alexandria database"}, "values": {"net_doping_per_cm3": [1e+18, 1e+19, 1e+20, 1e+21], "seebeck_coefficient_microvolt_per_K": {"300 K": [null, -61, null, null], "600 K": [-73, -85, null, null], "900 K": [-64, -77, -61, null]}, "seebeck_coefficient_with_scattering_by_density_of_states_microvolt_per_K": {"300 K": [null, null, null, null], "600 K": [null, null, null, null], "900 K": [-64, -53, -6, null]}, "seebeck_coefficient_by_axis_microvolt_per_K": {"a": {"300 K": [null, null, null, null], "600 K": [-68, -80, null, null], "900 K": [-60, -73, -59, null]}, "b": {"300 K": [-88, -59, null, null], "600 K": [-71, -83, null, null], "900 K": [-62, -74, -60, null]}, "c": {"300 K": [-99, -67, null, null], "600 K": [-81, -92, null, null], "900 K": [-71, -84, -63, null]}}, "conductivity_over_relaxation_time_1e18_per_ohm_m_s": {"300 K": [0.85, 2.4, null, null], "600 K": [2.2, 2.9, null, null], "900 K": [3.8, 4.2, 13, null]}, "conductivity_over_relaxation_time_by_axis_1e18_per_ohm_m_s": {"a": {"300 K": [null, 2.5, null, null], "600 K": [2.3, 3.0, null, null], "900 K": [3.9, 4.3, 12, null]}, "b": {"300 K": [0.9, 2.4, null, null], "600 K": [2.2, 2.9, null, null], "900 K": [3.8, 4.2, 12, null]}, "c": {"300 K": [0.71, 2.2, null, null], "600 K": [2.0, 2.8, null, null], "900 K": [3.7, 4.2, 13, null]}}, "undoped_seebeck_coefficient_microvolt_per_K": {"300 K": -83, "600 K": -70, "900 K": -63}, "undoped_seebeck_coefficient_with_scattering_by_density_of_states_microvolt_per_K": {"300 K": null, "600 K": null, "900 K": -65}, "undoped_seebeck_coefficient_by_axis_microvolt_per_K": {"a": {"300 K": null, "600 K": -65, "900 K": -58}, "b": {"300 K": -83, "600 K": -68, "900 K": -60}, "c": {"300 K": -92, "600 K": -78, "900 K": -70}}, "undoped_conductivity_over_relaxation_time_1e18_per_ohm_m_s": {"300 K": 0.77, "600 K": 2.1, "900 K": 3.7}, "undoped_conductivity_over_relaxation_time_by_axis_1e18_per_ohm_m_s": {"a": {"300 K": null, "600 K": 2.2, "900 K": 3.8}, "b": {"300 K": 0.81, "600 K": 2.1, "900 K": 3.7}, "c": {"300 K": 0.64, "600 K": 1.9, "900 K": 3.6}}, "undoped_carriers_of_each_sign_per_cm3": {"300 K": 2.6e+18, "600 K": 8.3e+18, "900 K": 1.7e+19}, "fermi_level_above_the_conduction_band_bottom_eV": {"300 K": [0.06, 0.15, null, null], "600 K": [0.11, 0.16, null, null], "900 K": [0.17, 0.2, 0.5, null]}, "conductivity_mass_in_electron_masses": {"300 K": [0.11, 0.12, null, null], "600 K": [0.13, 0.13, null, null], "900 K": [0.15, 0.16, 0.22, null]}, "seebeck_mass_in_electron_masses": {"300 K": [null, 0.098, null, null], "600 K": [0.1, 0.1, null, null], "900 K": [0.11, 0.12, 0.15, null]}, "highest_power_factor_over_relaxation_time_1e10_W_per_m_K2_s": {"300 K": null, "600 K": 2.5, "900 K": 4.7}, "doping_at_that_power_factor_per_cm3": {"300 K": null, "600 K": 3e+19, "900 K": 7e+19}, "seebeck_coefficient_at_that_power_factor_microvolt_per_K": {"300 K": null, "600 K": -72, "900 K": -70}, "gap_of_these_bands_eV": 0.01}, "ground_state": {"method": "r²SCAN+rVV10", "program": "dft", "energy_above_hull_meV_per_atom": 34, "magnetic_order": "none"}, "notes_on_the_results": {"notes": ["The undoped crystal's own electrons and holes change the coefficient by 10 μV/K or more up to 10¹⁸ per cm³ at 300 K, up to 10¹⁹ at 600 K and up to 10¹⁹ at 900 K, and the second set's often at heavier doping and lower temperature too. Those values hang on the gap, and on giving electrons and holes the same relaxation time. r²SCAN usually makes a gap too narrow.", "The bands have next to no gap or overlap, against a gap or overlap of under 0.05 eV without spin–orbit coupling. A narrow gap or an overlap can change much with the method, and these results with it.", "Within 0.3 eV of their bottom, the conduction bands have minima at Γ (one valley).", "The sums count the calculated bands' states within 1.2 eV of the band edges, with BoltzTraP2's limit on the Fermi function's argument (fd._FD_XMAX) set to 60. For the second set, our script finds the mean squared velocity at each energy in bins of 0.005 meV, on up to eight randomly shifted k-meshes.", "BoltzTraP2 interpolated the bands from 500 k-points that symmetry leaves distinct, and misses further points near the edges by about 1 meV. The crystal's lattice planes lie up to 8.6 Å apart, so each k-point near a band edge was put on a line of 12 across the zone, at right angles to those planes. As a check, the sums were repeated with lines of half as many, and with a Fourier series that is smoother from one line to the next, and on a coarser mesh of the interpolated bands, each time with other random shifts. That changes the given tables of Seebeck coefficients and conductivities by 5% or less, with a coefficient's size taken as at least 86 μV/K and at most 500. Any that it changes by over 5%, or doesn't give, is null, as is an axis's coefficient wherever its conductivity is. So is any mass or power factor that rests on one, or itself changes by over 10%, or whose best doping isn't settled.", "If the real crystal has a gap, even HSE06 may leave it too narrow or closed, since the structure was relaxed without one, which can move the bonds that set it.", "A Seebeck coefficient is also null where the Fermi level would lie over 0.5 eV beyond the gap, which wasn't calculated.", "The highest power factor is sought among the dopings of 10¹⁷ to 10²¹ per cm³ that give the coefficient the carriers' own sign, and leave the Fermi level within 0.5 eV of the gap. At 600 and 900 K its coefficient is under 100 μV/K in size, so the carriers' own conduction of heat would leave a poor thermoelectric.", "The remaining notes are on the crystal's structure and ground state.", "The ground state's bands, in r²SCAN+rVV10, touch or overlap only slightly, and that functional can close a real gap."]}, "run_times": {"this_property": ["r²SCAN single point (16 atoms, 24 k-points): 18 s on 4 vCPUs (AMD EPYC).", "r²SCAN single point (16 atoms, 200 k-points): 22 s on 16 vCPUs (AMD EPYC).", "r²SCAN single point with band energies (16 atoms, 96 k-points, bands at 126 k-points): 43 s on 16 vCPUs (AMD EPYC).", "r²SCAN single point with band energies, 2 runs (16 atoms, 96 k-points): 48 s (bands at 4 k-points) and 49 s (bands at 7 k-points) on 4 vCPUs (AMD EPYC).", "r²SCAN+SOC single point with band energies, 4 runs (16 atoms, 120 k-points): from 92 s (bands at 26 k-points) to 2.2 min (bands at 67 k-points) on 16 vCPUs (AMD EPYC), summing to 7.3 min.", "r²SCAN+SOC single point with band energies, 3 runs (16 atoms, 120 k-points): from 4.2 min (bands at 125 k-points) to 8.0 min (bands at 124 k-points) on 16 vCPUs (Intel Xeon), summing to 20 min.", "BoltzTraP2, band interpolation and Boltzmann transport, 4 runs (16 atoms, 16 bands): from 17 s to 50 s (both of those: 500 irreducible k-points) on 4 vCPUs (AMD EPYC), summing to 1.9 min.", "BoltzTraP2, band interpolation and search for valleys (16 atoms, 16 bands, 132 irreducible k-points): 7 s on 4 vCPUs (AMD EPYC).", "Together these used 7.7 vCPU-hours."]}}